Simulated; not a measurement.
{"formula": "TiNi", "space_group": "P-3", "property": "magnetic ground state among collinear orders", "method": {"name": "r²SCAN", "program": "dft", "known_error": "On metals with no moment on V to Ni or in an f shell in our tests, it told rightly whether a magnet has a net moment or is an antiferromagnet in 4 of 7, gave moments to 7 of 18 that have no magnetic order, and made weak magnets' moments several times too large. Its competing phases and elements may have used one too. Put on one zero, their energies agreed within 0.13 meV per atom in nine of ten, but about one magnetic run in fifty ended in another state."}, "notes": ["The moments are spins alone, and a site's is that within a sphere whose radius is about 0.4 of its atom's shortest bond.", "A label such as Ti2 counts that element's sites, in the structure's order.", "A real form can lie above another if it is made at high pressure or temperature. DFT can also misrank two forms, as r²SCAN puts rutile above anatase, and hcp Co above bcc."], "caution": "Some of these results are doubtful; see the notes after them.", "values": {"magnetic_order": "antiferromagnetic", "kind_of_order_is_decided_in_this_method": false, "net_moment_μB_per_formula_unit": 0.0, "site_moments_μB": {"Ti2": [0.25, -0.25], "Ti3": [0.34, -0.34], "Ni1": [0.03, -0.03], "Ni2": [0.05, -0.05], "Ni3": [0.05, -0.05]}, "list_of_orders": [{"order": "the ground state's order (spins opposed in none of the Ti3–Ti3 pairs at 2.83 Å, none at 2.93 Å and all of the Ti2–Ti3 pairs at 3.26 Å)", "energy_meV_per_magnetic_atom": -2.8}, {"order": "parallel spins", "energy_meV_per_magnetic_atom": 0}, {"order": "spins opposed in 2/3 of the Ti3–Ti3 pairs at 2.83 Å and none at 2.93 Å (0.3 μB on only 3/4 of the Ti)", "energy_meV_per_magnetic_atom": 11.1}]}, "structure": {"cell": {"a": 7.222, "c": 5.313}, "sites": [["Ti", "1a", 0, 0, 0], ["Ti", "2d", "1/3", "2/3", 0.0513], ["Ti", "6g", 0.0145, 0.3464, 0.3489], ["Ni", "1b", 0, 0, 0.5], ["Ni", "2d", "1/3", "2/3", 0.5994], ["Ni", "6g", 0.0299, 0.3399, 0.8638]], "relaxed_in": "r²SCAN", "starting_structure": "a measured one from the Crystallography Open Database"}, "ground_state": {"method": "r²SCAN", "program": "dft", "energy_above_hull_meV_per_atom": 34}, "notes_on_the_results": {"notes": ["By their coarse meshes of k-points, the list's energies can be several meV off.", "The crystal lies 34 meV per atom above another structure of this formula, one from the Materials Project in space group P2_1/m.", "The magnetic order is undecided, since the lowest states are too close to rank with confidence. One of them has a net moment of 0.4 μB per formula unit, and the values are for another. Spins are parallel out to 2.93 Å, and opposed in all of the Ti2–Ti3 pairs at 3.26 Å and in none of the Ti3–Ti3 pairs at 4.00 Å. DFT often gives a metal weak moments that the real one lacks, so this one's may not be real.", "This is the lowest state found from 32 collinear starts. The list's distances and energies, per magnetic atom, are from rougher runs with fewer k-points, on the structure relaxed from parallel spins. With the full k-points, and relaxed only where that promised a gain, this state lies 3.0 meV per magnetic atom below parallel spins. Relaxing this order promised next to no gain, so its structure is the one to which the parallel start relaxed. The list leaves out further states, from +14.1 up. The atoms that count as magnetic here are 8/9 of the Ti."]}}